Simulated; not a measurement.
{"material": "amorphous LuPO₄ on 4H-SiC", "family": "amorphous insulators on GaN and silicon carbide", "design": {"channel": "4H-SiC", "host": "Lu", "guest": "P", "share": 0.5, "nitrogen": 0}, "what": "one periodic stack of amorphous LuPO₄ and 4H-SiC(0001), with two interfaces", "formula": "Lu16C120H24O76P16Si120", "method": "Quenched from the melt with the learned potential PET-MAD, and partly relaxed in r²SCAN with the channel's inner planes held. The barriers use this stack's line-up, HSE06 edges for the channel, and dielectric-dependent PBE0 edges for the vibrating glass. The channel is two mirrored halves, whose backs are capped with hydrogen and face each other across a gap.", "check_against_measurements": {"summary": "Barriers for holes were compared with 18 photoemission values from three groups, mostly of simple oxides on GaN. A change of insulator within one group's values was 0.63 eV off, against 1.03 eV for predicting no change, but among the metal oxides alone it was hardly better than predicting no change. Barriers for electrons failed the same check (1.6 eV off, no better than no change), and oxynitrides, the interface's own dipole and the other properties are unchecked.", "properties": {"barrier for holes": {"bar": "missed, with an error in a change of 0.63 eV, where 0.5 was allowed and predicting no change gives 1.03", "least_change_taken_as_resolved": "0.65 eV"}}, "failed": {"barrier for electrons": "an error in a change of 1.63 eV, against a bar of 0.50 and 1.60 for predicting no change"}}, "known_limit": "Against 12 measured cases on GaN and SiC, ten of this method's conduction edges were within about 0.8 eV, as often high as low. MgO's was about 3 eV too low, and that of an oxide of Al and Ti 1.5 eV too high. So a change in the barrier for electrons between insulators was no better than predicting none.", "caveats": ["By our own rule, a cell is partly crystallised if its cations' strongest Bragg peak is over half a perfect crystal's. Glassy ones have 0.15 to 0.4 of it, and some lie between.", "The hybrid's gaps of these glasses can miss those of real films by about 2 eV either way. Silica's is 9.9 eV against a measured 8.9 (Afanas'ev and Stesmans, 2000), and MgO's barriers on GaN are 2.3 eV for holes and 0.1 for electrons, against a measured 1.2 and 2.8 (Supardan and colleagues, 2019)."], "quench_ps": 13.8, "partly_crystallised": false, "strongest_bragg_peak_of_the_cations": 0.377, "barriers_ev": {"electrons": 2.793, "holes": 2.178}, "r2scan_gap_at_one_k_point_ev": 2.316, "largest_force_left_ev_angstrom": 0.289, "structure_from_learned_potential": {"lattice_angstrom": [[9.228, 5.328, 0.0], [-9.228, 5.328, 0.0], [0.0, 0.0, 45.507]], "sites_fractional": [["Si", 0.9991, 0.5007, 0.6017], ["Si", 0.1652, 0.8337, 0.6032], ["Si", 0.9953, 0.0007, 0.6046], ["Si", 0.1694, 0.3357, 0.6019], ["Si", 0.3354, 0.667, 0.603], ["Si", 0.3335, 0.1675, 0.5943], ["Si", 0.5011, 0.502, 0.6033], ["Si", 0.6649, 0.8339, 0.6036], ["Si", 0.5022, 0.0011, 0.6022], ["Si", 0.6661, 0.33, 0.603], ["Si", 0.8292, 0.6642, 0.6038], ["Si", 0.8332, 0.1678, 0.6038], ["C", 0.1675, 0.6688, 0.5894], ["C", 0.3316, 0.999, 0.5886], ["C", 0.1639, 0.1649, 0.5889], ["C", 0.3347, 0.5006, 0.5884], ["C", 0.4996, 0.8329, 0.5883], ["C", 0.5004, 0.3347, 0.5883], ["C", 0.6662, 0.6672, 0.5889], ["C", 0.8324, 0.0005, 0.5892], ["C", 0.668, 0.1669, 0.5884], ["C", 0.8322, 0.5, 0.5888], ["C", 0.9983, 0.834, 0.5905], ["C", 0.0014, 0.3347, 0.5889], ["Si", 0.1667, 0.6671, 0.5472], ["Si", 0.3328, 0.9989, 0.5462], ["Si", 0.1652, 0.166, 0.5463], ["Si", 0.3339, 0.5008, 0.547], ["Si", 0.5006, 0.8331, 0.5472], ["Si", 0.5007, 0.3344, 0.5462], ["Si", 0.6665, 0.6671, 0.5474], ["Si", 0.8325, 0.9996, 0.5476], ["Si", 0.6677, 0.1666, 0.5472], ["Si", 0.8332, 0.5, 0.5472], ["Si", 0.9989, 0.833, 0.5477], ["Si", 0.9999, 0.3337, 0.5471], ["C", 0.1667, 0.5, 0.5331], ["C", 0.3333, 0.8333, 0.5331], ["C", 0.1667, 1.0, 0.5331], ["C", 0.3333, 0.3333, 0.5331], ["C", 0.5, 0.6667, 0.5331], ["C", 0.5, 0.1667, 0.5331], ["C", 0.6667, 0.5, 0.5331], ["C", 0.8333, 0.8333, 0.5331], ["C", 0.6667, 1.0, 0.5331], ["C", 0.8333, 0.3333, 0.5331], ["C", 0.0, 0.6667, 0.5331], ["C", 0.0, 0.1667, 0.5331], ["Si", 0.1667, 0.5, 0.4915], ["Si", 0.3333, 0.8333, 0.4915], ["Si", 0.1667, 1.0, 0.4915], ["Si", 0.3333, 0.3333, 0.4915], ["Si", 0.5, 0.6667, 0.4915], ["Si", 0.5, 0.1667, 0.4915], ["Si", 0.6667, 0.5, 0.4915], ["Si", 0.8333, 0.8333, 0.4915], ["Si", 0.6667, 1.0, 0.4915], ["Si", 0.8333, 0.3333, 0.4915], ["Si", 0.0, 0.6667, 0.4915], ["Si", 0.0, 0.1667, 0.4915], ["C", 0.1667, 0.6667, 0.4777], ["C", 0.3333, 0.0, 0.4777], ["C", 0.1667, 0.1667, 0.4777], ["C", 0.3333, 0.5, 0.4777], ["C", 0.5, 0.8333, 0.4777], ["C", 0.5, 0.3333, 0.4777], ["C", 0.6667, 0.6667, 0.4777], ["C", 0.8333, 0.0, 0.4777], ["C", 0.6667, 0.1667, 0.4777], ["C", 0.8333, 0.5, 0.4777], ["C", 0.0, 0.8333, 0.4777], ["C", 0.0, 0.3333, 0.4777], ["Si", 0.1667, 0.6667, 0.4362], ["Si", 0.3333, 0.0, 0.4362], ["Si", 0.1667, 0.1667, 0.4362], ["Si", 0.3333, 0.5, 0.4362], ["Si", 0.5, 0.8333, 0.4362], ["Si", 0.5, 0.3333, 0.4362], ["Si", 0.6667, 0.6667, 0.4362], ["Si", 0.8333, 0.0, 0.4362], ["Si", 0.6667, 0.1667, 0.4362], ["Si", 0.8333, 0.5, 0.4362], ["Si", 0.0, 0.8333, 0.4362], ["Si", 0.0, 0.3333, 0.4362], ["C", 1.0, 0.5, 0.4225], ["C", 0.1667, 0.8333, 0.4225], ["C", 0.0, 0.0, 0.4225], ["C", 0.1667, 0.3333, 0.4225], ["C", 0.3333, 0.6667, 0.4225], ["C", 0.3333, 0.1667, 0.4225], ["C", 0.5, 0.5, 0.4225], ["C", 0.6667, 0.8333, 0.4225], ["C", 0.5, 1.0, 0.4225], ["C", 0.6667, 0.3333, 0.4225], ["C", 0.8333, 0.6667, 0.4225], ["C", 0.8333, 0.1667, 0.4225], ["Si", 1.0, 0.5, 0.3809], ["Si", 0.1667, 0.8333, 0.3809], ["Si", 0.0, 0.0, 0.3809], ["Si", 0.1667, 0.3333, 0.3809], ["Si", 0.3333, 0.6667, 0.3809], ["Si", 0.3333, 0.1667, 0.3809], ["Si", 0.5, 0.5, 0.3809], ["Si", 0.6667, 0.8333, 0.3809], ["Si", 0.5, 1.0, 0.3809], ["Si", 0.6667, 0.3333, 0.3809], ["Si", 0.8333, 0.6667, 0.3809], ["Si", 0.8333, 0.1667, 0.3809], ["C", 0.1667, 0.6667, 0.367], ["C", 0.3333, 0.0, 0.367], ["C", 0.1667, 0.1667, 0.367], ["C", 0.3333, 0.5, 0.367], ["C", 0.5, 0.8333, 0.367], ["C", 0.5, 0.3333, 0.367], ["C", 0.6667, 0.6667, 0.367], ["C", 0.8333, 0.0, 0.367], ["C", 0.6667, 0.1667, 0.367], ["C", 0.8333, 0.5, 0.367], ["C", 0.0, 0.8333, 0.367], ["C", 0.0, 0.3333, 0.367], ["H", 0.1667, 0.6667, 0.3435], ["H", 0.3333, 0.0, 0.3435], ["H", 0.1667, 0.1667, 0.3435], ["H", 0.3333, 0.5, 0.3435], ["H", 0.5, 0.8333, 0.3435], ["H", 0.5, 0.3333, 0.3435], ["H", 0.6667, 0.6667, 0.3435], ["H", 0.8333, 0.0, 0.3435], ["H", 0.6667, 0.1667, 0.3435], ["H", 0.8333, 0.5, 0.3435], ["H", 0.0, 0.8333, 0.3435], ["H", 0.0, 0.3333, 0.3435], ["Si", 0.0009, 0.5068, 0.9976], ["Si", 0.1654, 0.8368, 0.0016], ["Si", 0.003, 0.0033, 0.003], ["Si", 0.1631, 0.3346, 0.9999], ["Si", 0.3346, 0.6715, 0.9991], ["Si", 0.3427, 0.1794, 0.9986], ["Si", 0.5006, 0.4995, 0.9999], ["Si", 0.6681, 0.8406, 0.0009], ["Si", 0.5072, 0.0037, 0.001], ["Si", 0.6754, 0.3386, 0.0008], ["Si", 0.838, 0.6722, 0.0014], ["Si", 0.8334, 0.1694, 0.0014], ["C", 0.1678, 0.6709, 0.0134], ["C", 0.337, 0.0056, 0.0111], ["C", 0.1717, 0.1704, 0.0135], ["C", 0.3342, 0.5025, 0.0128], ["C", 0.5013, 0.8356, 0.0146], ["C", 0.5056, 0.3378, 0.0142], ["C", 0.6679, 0.6707, 0.012], ["C", 0.8363, 0.0038, 0.0148], ["C", 0.6684, 0.1691, 0.0152], ["C", 0.8379, 0.5075, 0.0143], ["C", 0.0016, 0.8366, 0.0157], ["C", 0.9981, 0.3382, 0.0133], ["Si", 0.1664, 0.6669, 0.0551], ["Si", 0.3342, 0.0013, 0.0549], ["Si", 0.1682, 0.1677, 0.0554], ["Si", 0.3334, 0.5004, 0.0548], ["Si", 0.5, 0.8335, 0.0557], ["Si", 0.5006, 0.3339, 0.0555], ["Si", 0.6665, 0.667, 0.0551], ["Si", 0.8336, 0.0008, 0.0561], ["Si", 0.6671, 0.1671, 0.056], ["Si", 0.8346, 0.5014, 0.0555], ["Si", 0.0001, 0.8331, 0.0566], ["Si", 0.9994, 0.3347, 0.0551], ["C", 0.1667, 0.5, 0.069], ["C", 0.3333, 0.8333, 0.069], ["C", 0.1667, 1.0, 0.069], ["C", 0.3333, 0.3333, 0.069], ["C", 0.5, 0.6667, 0.069], ["C", 0.5, 0.1667, 0.069], ["C", 0.6667, 0.5, 0.069], ["C", 0.8333, 0.8333, 0.069], ["C", 0.6667, 1.0, 0.069], ["C", 0.8333, 0.3333, 0.069], ["C", 0.0, 0.6667, 0.069], ["C", 0.0, 0.1667, 0.069], ["Si", 0.1667, 0.5, 0.1107], ["Si", 0.3333, 0.8333, 0.1107], ["Si", 0.1667, 1.0, 0.1107], ["Si", 0.3333, 0.3333, 0.1107], ["Si", 0.5, 0.6667, 0.1107], ["Si", 0.5, 0.1667, 0.1107], ["Si", 0.6667, 0.5, 0.1107], ["Si", 0.8333, 0.8333, 0.1107], ["Si", 0.6667, 1.0, 0.1107], ["Si", 0.8333, 0.3333, 0.1107], ["Si", 0.0, 0.6667, 0.1107], ["Si", 0.0, 0.1667, 0.1107], ["C", 0.1667, 0.6667, 0.1245], ["C", 0.3333, 0.0, 0.1245], ["C", 0.1667, 0.1667, 0.1245], ["C", 0.3333, 0.5, 0.1245], ["C", 0.5, 0.8333, 0.1245], ["C", 0.5, 0.3333, 0.1245], ["C", 0.6667, 0.6667, 0.1245], ["C", 0.8333, 0.0, 0.1245], ["C", 0.6667, 0.1667, 0.1245], ["C", 0.8333, 0.5, 0.1245], ["C", 0.0, 0.8333, 0.1245], ["C", 0.0, 0.3333, 0.1245], ["Si", 0.1667, 0.6667, 0.166], ["Si", 0.3333, 0.0, 0.166], ["Si", 0.1667, 0.1667, 0.166], ["Si", 0.3333, 0.5, 0.166], ["Si", 0.5, 0.8333, 0.166], ["Si", 0.5, 0.3333, 0.166], ["Si", 0.6667, 0.6667, 0.166], ["Si", 0.8333, 0.0, 0.166], ["Si", 0.6667, 0.1667, 0.166], ["Si", 0.8333, 0.5, 0.166], ["Si", 0.0, 0.8333, 0.166], ["Si", 0.0, 0.3333, 0.166], ["C", 1.0, 0.5, 0.1797], ["C", 0.1667, 0.8333, 0.1797], ["C", 0.0, 0.0, 0.1797], ["C", 0.1667, 0.3333, 0.1797], ["C", 0.3333, 0.6667, 0.1797], ["C", 0.3333, 0.1667, 0.1797], ["C", 0.5, 0.5, 0.1797], ["C", 0.6667, 0.8333, 0.1797], ["C", 0.5, 1.0, 0.1797], ["C", 0.6667, 0.3333, 0.1797], ["C", 0.8333, 0.6667, 0.1797], ["C", 0.8333, 0.1667, 0.1797], ["Si", 1.0, 0.5, 0.2213], ["Si", 0.1667, 0.8333, 0.2213], ["Si", 0.0, 0.0, 0.2213], ["Si", 0.1667, 0.3333, 0.2213], ["Si", 0.3333, 0.6667, 0.2213], ["Si", 0.3333, 0.1667, 0.2213], ["Si", 0.5, 0.5, 0.2213], ["Si", 0.6667, 0.8333, 0.2213], ["Si", 0.5, 1.0, 0.2213], ["Si", 0.6667, 0.3333, 0.2213], ["Si", 0.8333, 0.6667, 0.2213], ["Si", 0.8333, 0.1667, 0.2213], ["C", 0.1667, 0.6667, 0.2352], ["C", 0.3333, 0.0, 0.2352], ["C", 0.1667, 0.1667, 0.2352], ["C", 0.3333, 0.5, 0.2352], ["C", 0.5, 0.8333, 0.2352], ["C", 0.5, 0.3333, 0.2352], ["C", 0.6667, 0.6667, 0.2352], ["C", 0.8333, 0.0, 0.2352], ["C", 0.6667, 0.1667, 0.2352], ["C", 0.8333, 0.5, 0.2352], ["C", 0.0, 0.8333, 0.2352], ["C", 0.0, 0.3333, 0.2352], ["H", 0.1667, 0.6667, 0.2587], ["H", 0.3333, 0.0, 0.2587], ["H", 0.1667, 0.1667, 0.2587], ["H", 0.3333, 0.5, 0.2587], ["H", 0.5, 0.8333, 0.2587], ["H", 0.5, 0.3333, 0.2587], ["H", 0.6667, 0.6667, 0.2587], ["H", 0.8333, 0.0, 0.2587], ["H", 0.6667, 0.1667, 0.2587], ["H", 0.8333, 0.5, 0.2587], ["H", 0.0, 0.8333, 0.2587], ["H", 0.0, 0.3333, 0.2587], ["O", 0.5118, 0.9048, 0.8569], ["Lu", 0.0052, 0.1965, 0.6672], ["O", 0.4216, 0.805, 0.7479], ["P", 0.9969, 0.8488, 0.9504], ["O", 0.5033, 0.4982, 0.6389], ["O", 0.0731, 0.0605, 0.7662], ["O", 0.7408, 0.5083, 0.8744], ["Lu", 0.6711, 0.4724, 0.6702], ["O", 0.8475, 0.1775, 0.6392], ["O", 0.928, 0.7139, 0.8419], ["O", 0.9986, 0.5103, 0.638], ["O", 0.5547, 0.8393, 0.7951], ["O", 0.042, 0.8596, 0.6848], ["O", 0.2575, 0.8658, 0.8478], ["Lu", 0.3368, 0.4854, 0.6683], ["O", 0.827, 0.1227, 0.8049], ["O", 0.6769, 0.9036, 0.6982], ["O", 0.0604, 0.5461, 0.8574], ["P", 0.7687, 0.6138, 0.8476], ["O", 0.4299, 0.9871, 0.7823], ["O", 0.1403, 0.3156, 0.9656], ["O", 0.0007, 0.8613, 0.9188], ["O", 0.6999, 0.3438, 0.9665], ["Lu", 0.6731, 0.8691, 0.8345], ["O", 0.0217, 0.6384, 0.907], ["O", 0.1907, 0.9263, 0.7426], ["Lu", 0.1269, 0.3377, 0.9218], ["O", 0.8649, 0.7012, 0.9638], ["O", 0.7524, 0.2253, 0.8469], ["P", 0.6727, 0.0064, 0.95], ["O", 0.0831, 0.4246, 0.6808], ["O", 0.2193, 0.2689, 0.7114], ["O", 0.9677, 0.3422, 0.7589], ["O", 0.6753, 0.0102, 0.9183], ["O", 0.696, 0.6535, 0.6977], ["O", 0.1939, 0.5513, 0.9038], ["O", 0.7026, 0.5003, 0.8216], ["P", 0.0143, 0.1277, 0.8604], ["Lu", 0.5615, 0.6909, 0.7278], ["O", 0.3061, 0.9107, 0.6883], ["O", 0.5351, 0.0048, 0.9647], ["O", 0.4356, 0.4518, 0.7433], ["O", 0.3539, 0.8886, 0.8996], ["Lu", 0.2315, 0.7389, 0.9314], ["O", 0.7457, 0.3628, 0.7699], ["O", 0.9951, 0.585, 0.7763], ["O", 0.0076, 0.2645, 0.8446], ["O", 0.1353, 0.9015, 0.7966], ["Lu", 0.571, 0.4011, 0.7782], ["P", 0.797, 0.788, 0.7721], ["O", 0.1145, 0.667, 0.6816], ["P", 0.157, 0.8293, 0.6741], ["P", 0.3954, 0.9344, 0.8676], ["O", 0.4897, 0.9966, 0.6367], ["Lu", 0.6094, 0.3078, 0.85], ["O", 0.809, 0.1406, 0.9651], ["O", 0.4135, 0.6605, 0.6952], ["O", 0.6623, 0.8344, 0.6397], ["O", 0.2872, 0.723, 0.7974], ["P", 0.375, 0.322, 0.7211], ["O", 0.5937, 0.0778, 0.6956], ["O", 0.1375, 0.8436, 0.964], ["Lu", 0.8112, 0.4663, 0.9296], ["O", 0.3327, 0.3541, 0.9215], ["O", 0.6826, 0.063, 0.7436], ["O", 0.9972, 0.9777, 0.9667], ["O", 0.6558, 0.3305, 0.6376], ["O", 0.8236, 0.8574, 0.8017], ["O", 0.4593, 0.2618, 0.8139], ["O", 0.0542, 0.1726, 0.8919], ["O", 0.0016, 0.5231, 0.9623], ["O", 0.8197, 0.6619, 0.6399], ["Lu", 0.416, 0.009, 0.7333], ["O", 0.8623, 0.4586, 0.6861], ["O", 0.8747, 0.1475, 0.7075], ["O", 0.4386, 0.0983, 0.8643], ["O", 0.6708, 0.6338, 0.7697], ["O", 0.3392, 0.6603, 0.6387], ["P", 0.0056, 0.5056, 0.672], ["O", 0.1778, 0.3267, 0.6375], ["P", 0.0475, 0.5277, 0.8898], ["P", 0.093, 0.9283, 0.7657], ["O", 0.8643, 0.002, 0.8581], ["O", 0.1337, 0.1186, 0.8444], ["O", 0.4609, 0.3754, 0.692], ["O", 0.3344, 0.6874, 0.9642], ["O", 0.9916, 0.0125, 0.6406], ["P", 0.4451, 0.3517, 0.9407], ["O", 0.9279, 0.393, 0.8103], ["O", 0.9375, 0.7873, 0.761], ["O", 0.3681, 0.2115, 0.9622], ["O", 0.6719, 0.8696, 0.9647], ["O", 0.7724, 0.877, 0.7488], ["P", 0.7078, 0.0539, 0.7108], ["O", 0.5043, 0.4835, 0.9636], ["O", 0.9304, 0.3792, 0.9028], ["O", 0.1716, 0.8409, 0.6399], ["Lu", 0.2807, 0.0644, 0.8261], ["P", 0.8726, 0.245, 0.8267], ["Lu", 0.0939, 0.6854, 0.819], ["O", 0.4199, 0.2215, 0.7378], ["Lu", 0.9014, 0.1163, 0.7598], ["O", 0.6765, 0.6853, 0.8515], ["P", 0.4224, 0.8367, 0.7815], ["Lu", 0.8231, 0.8216, 0.6696], ["O", 0.5691, 0.3647, 0.9228], ["P", 0.9072, 0.4236, 0.7749], ["Lu", 0.4871, 0.8513, 0.667]]}, "structure_after_r2scan": {"lattice_angstrom": [[9.228, 5.328, 0.0], [-9.228, 5.328, 0.0], [0.0, 0.0, 45.507]], "sites_fractional": [["Si", 0.9969, 0.4977, 0.6016], ["Si", 0.1632, 0.8305, 0.6035], ["Si", 0.9927, 0.9963, 0.604], ["Si", 0.1671, 0.3328, 0.6012], ["Si", 0.3337, 0.665, 0.6028], ["Si", 0.3321, 0.1651, 0.5946], ["Si", 0.4982, 0.498, 0.6031], ["Si", 0.6635, 0.8312, 0.6036], ["Si", 0.5005, 0.9982, 0.6024], ["Si", 0.6631, 0.3264, 0.6023], ["Si", 0.8262, 0.6593, 0.6039], ["Si", 0.8297, 0.1651, 0.6024], ["C", 0.1656, 0.6662, 0.5894], ["C", 0.3297, 0.9963, 0.5888], ["C", 0.1623, 0.162, 0.5886], ["C", 0.3328, 0.4985, 0.5883], ["C", 0.4984, 0.8308, 0.5883], ["C", 0.4983, 0.3323, 0.5878], ["C", 0.6642, 0.6643, 0.589], ["C", 0.8303, 0.9978, 0.5887], ["C", 0.6648, 0.1637, 0.5878], ["C", 0.8305, 0.4968, 0.5887], ["C", 0.9963, 0.8301, 0.5905], ["C", 0.9995, 0.3325, 0.5884], ["Si", 0.1664, 0.6667, 0.5474], ["Si", 0.3327, 0.9987, 0.5464], ["Si", 0.1651, 0.1655, 0.5463], ["Si", 0.3338, 0.5006, 0.547], ["Si", 0.5006, 0.8328, 0.5473], ["Si", 0.5003, 0.3339, 0.5461], ["Si", 0.666, 0.6666, 0.5476], ["Si", 0.8321, 0.9989, 0.5474], ["Si", 0.6669, 0.1659, 0.547], ["Si", 0.8329, 0.4995, 0.5473], ["Si", 0.9985, 0.8322, 0.5479], ["Si", 0.9997, 0.3336, 0.547], ["C", 0.1667, 0.5, 0.5331], ["C", 0.3333, 0.8333, 0.5331], ["C", 0.1667, 1.0, 0.5331], ["C", 0.3333, 0.3333, 0.5331], ["C", 0.5, 0.6667, 0.5331], ["C", 0.5, 0.1667, 0.5331], ["C", 0.6667, 0.5, 0.5331], ["C", 0.8333, 0.8333, 0.5331], ["C", 0.6667, 1.0, 0.5331], ["C", 0.8333, 0.3333, 0.5331], ["C", 0.0, 0.6667, 0.5331], ["C", 0.0, 0.1667, 0.5331], ["Si", 0.1667, 0.5, 0.4915], ["Si", 0.3333, 0.8333, 0.4915], ["Si", 0.1667, 1.0, 0.4915], ["Si", 0.3333, 0.3333, 0.4915], ["Si", 0.5, 0.6667, 0.4915], ["Si", 0.5, 0.1667, 0.4915], ["Si", 0.6667, 0.5, 0.4915], ["Si", 0.8333, 0.8333, 0.4915], ["Si", 0.6667, 1.0, 0.4915], ["Si", 0.8333, 0.3333, 0.4915], ["Si", 0.0, 0.6667, 0.4915], ["Si", 0.0, 0.1667, 0.4915], ["C", 0.1667, 0.6667, 0.4777], ["C", 0.3333, 0.0, 0.4777], ["C", 0.1667, 0.1667, 0.4777], ["C", 0.3333, 0.5, 0.4777], ["C", 0.5, 0.8333, 0.4777], ["C", 0.5, 0.3333, 0.4777], ["C", 0.6667, 0.6667, 0.4777], ["C", 0.8333, 0.0, 0.4777], ["C", 0.6667, 0.1667, 0.4777], ["C", 0.8333, 0.5, 0.4777], ["C", 0.0, 0.8333, 0.4777], ["C", 0.0, 0.3333, 0.4777], ["Si", 0.1667, 0.6667, 0.4362], ["Si", 0.3333, 0.0, 0.4362], ["Si", 0.1667, 0.1667, 0.4362], ["Si", 0.3333, 0.5, 0.4362], ["Si", 0.5, 0.8333, 0.4362], ["Si", 0.5, 0.3333, 0.4362], ["Si", 0.6667, 0.6667, 0.4362], ["Si", 0.8333, 0.0, 0.4362], ["Si", 0.6667, 0.1667, 0.4362], ["Si", 0.8333, 0.5, 0.4362], ["Si", 0.0, 0.8333, 0.4362], ["Si", 0.0, 0.3333, 0.4362], ["C", 1.0, 0.5, 0.4225], ["C", 0.1667, 0.8333, 0.4225], ["C", 0.0, 0.0, 0.4225], ["C", 0.1667, 0.3333, 0.4225], ["C", 0.3333, 0.6667, 0.4225], ["C", 0.3333, 0.1667, 0.4225], ["C", 0.5, 0.5, 0.4225], ["C", 0.6667, 0.8333, 0.4225], ["C", 0.5, 1.0, 0.4225], ["C", 0.6667, 0.3333, 0.4225], ["C", 0.8333, 0.6667, 0.4225], ["C", 0.8333, 0.1667, 0.4225], ["Si", 1.0, 0.5, 0.3809], ["Si", 0.1667, 0.8333, 0.3809], ["Si", 0.0, 0.0, 0.3809], ["Si", 0.1667, 0.3333, 0.3809], ["Si", 0.3333, 0.6667, 0.3809], ["Si", 0.3333, 0.1667, 0.3809], ["Si", 0.5, 0.5, 0.3809], ["Si", 0.6667, 0.8333, 0.3809], ["Si", 0.5, 1.0, 0.3809], ["Si", 0.6667, 0.3333, 0.3809], ["Si", 0.8333, 0.6667, 0.3809], ["Si", 0.8333, 0.1667, 0.3809], ["C", 0.1667, 0.6667, 0.367], ["C", 0.3333, 0.0, 0.367], ["C", 0.1667, 0.1667, 0.367], ["C", 0.3333, 0.5, 0.367], ["C", 0.5, 0.8333, 0.367], ["C", 0.5, 0.3333, 0.367], ["C", 0.6667, 0.6667, 0.367], ["C", 0.8333, 0.0, 0.367], ["C", 0.6667, 0.1667, 0.367], ["C", 0.8333, 0.5, 0.367], ["C", 0.0, 0.8333, 0.367], ["C", 0.0, 0.3333, 0.367], ["H", 0.1667, 0.6667, 0.3435], ["H", 0.3333, 0.0, 0.3435], ["H", 0.1667, 0.1667, 0.3435], ["H", 0.3333, 0.5, 0.3435], ["H", 0.5, 0.8333, 0.3435], ["H", 0.5, 0.3333, 0.3435], ["H", 0.6667, 0.6667, 0.3435], ["H", 0.8333, 0.0, 0.3435], ["H", 0.6667, 0.1667, 0.3435], ["H", 0.8333, 0.5, 0.3435], ["H", 0.0, 0.8333, 0.3435], ["H", 0.0, 0.3333, 0.3435], ["Si", 0.0004, 0.5048, 0.9969], ["Si", 0.1657, 0.8346, 0.0018], ["Si", 0.0033, 0.0011, 0.0018], ["Si", 0.1624, 0.3322, 0.9997], ["Si", 0.3337, 0.6695, 0.9988], ["Si", 0.3416, 0.1767, 0.9987], ["Si", 0.4985, 0.497, 0.9994], ["Si", 0.6671, 0.8382, 0.0004], ["Si", 0.5067, 0.0022, 0.0005], ["Si", 0.6748, 0.3361, 0.0], ["Si", 0.8369, 0.6704, 0.0011], ["Si", 0.8335, 0.1676, 0.001], ["C", 0.167, 0.6687, 0.0134], ["C", 0.337, 0.0042, 0.0113], ["C", 0.1707, 0.1681, 0.0134], ["C", 0.3333, 0.5006, 0.0127], ["C", 0.5008, 0.8341, 0.0143], ["C", 0.5054, 0.3362, 0.0139], ["C", 0.6664, 0.6685, 0.0117], ["C", 0.8367, 0.0016, 0.0142], ["C", 0.6684, 0.1675, 0.0149], ["C", 0.837, 0.5055, 0.0138], ["C", 0.0013, 0.8354, 0.0156], ["C", 0.9979, 0.3366, 0.0131], ["Si", 0.166, 0.6662, 0.0549], ["Si", 0.3344, 0.0011, 0.0548], ["Si", 0.1678, 0.1671, 0.0551], ["Si", 0.3332, 0.5001, 0.0546], ["Si", 0.5, 0.8332, 0.0554], ["Si", 0.5007, 0.3337, 0.0552], ["Si", 0.666, 0.6666, 0.0548], ["Si", 0.8339, 0.0004, 0.0556], ["Si", 0.6671, 0.1668, 0.0557], ["Si", 0.8344, 0.501, 0.0551], ["Si", 0.0, 0.8331, 0.0563], ["Si", 0.9991, 0.3344, 0.0548], ["C", 0.1667, 0.5, 0.069], ["C", 0.3333, 0.8333, 0.069], ["C", 0.1667, 1.0, 0.069], ["C", 0.3333, 0.3333, 0.069], ["C", 0.5, 0.6667, 0.069], ["C", 0.5, 0.1667, 0.069], ["C", 0.6667, 0.5, 0.069], ["C", 0.8333, 0.8333, 0.069], ["C", 0.6667, 1.0, 0.069], ["C", 0.8333, 0.3333, 0.069], ["C", 0.0, 0.6667, 0.069], ["C", 0.0, 0.1667, 0.069], ["Si", 0.1667, 0.5, 0.1107], ["Si", 0.3333, 0.8333, 0.1107], ["Si", 0.1667, 1.0, 0.1107], ["Si", 0.3333, 0.3333, 0.1107], ["Si", 0.5, 0.6667, 0.1107], ["Si", 0.5, 0.1667, 0.1107], ["Si", 0.6667, 0.5, 0.1107], ["Si", 0.8333, 0.8333, 0.1107], ["Si", 0.6667, 1.0, 0.1107], ["Si", 0.8333, 0.3333, 0.1107], ["Si", 0.0, 0.6667, 0.1107], ["Si", 0.0, 0.1667, 0.1107], ["C", 0.1667, 0.6667, 0.1245], ["C", 0.3333, 0.0, 0.1245], ["C", 0.1667, 0.1667, 0.1245], ["C", 0.3333, 0.5, 0.1245], ["C", 0.5, 0.8333, 0.1245], ["C", 0.5, 0.3333, 0.1245], ["C", 0.6667, 0.6667, 0.1245], ["C", 0.8333, 0.0, 0.1245], ["C", 0.6667, 0.1667, 0.1245], ["C", 0.8333, 0.5, 0.1245], ["C", 0.0, 0.8333, 0.1245], ["C", 0.0, 0.3333, 0.1245], ["Si", 0.1667, 0.6667, 0.166], ["Si", 0.3333, 0.0, 0.166], ["Si", 0.1667, 0.1667, 0.166], ["Si", 0.3333, 0.5, 0.166], ["Si", 0.5, 0.8333, 0.166], ["Si", 0.5, 0.3333, 0.166], ["Si", 0.6667, 0.6667, 0.166], ["Si", 0.8333, 0.0, 0.166], ["Si", 0.6667, 0.1667, 0.166], ["Si", 0.8333, 0.5, 0.166], ["Si", 0.0, 0.8333, 0.166], ["Si", 0.0, 0.3333, 0.166], ["C", 1.0, 0.5, 0.1797], ["C", 0.1667, 0.8333, 0.1797], ["C", 0.0, 0.0, 0.1797], ["C", 0.1667, 0.3333, 0.1797], ["C", 0.3333, 0.6667, 0.1797], ["C", 0.3333, 0.1667, 0.1797], ["C", 0.5, 0.5, 0.1797], ["C", 0.6667, 0.8333, 0.1797], ["C", 0.5, 1.0, 0.1797], ["C", 0.6667, 0.3333, 0.1797], ["C", 0.8333, 0.6667, 0.1797], ["C", 0.8333, 0.1667, 0.1797], ["Si", 1.0, 0.5, 0.2213], ["Si", 0.1667, 0.8333, 0.2213], ["Si", 0.0, 0.0, 0.2213], ["Si", 0.1667, 0.3333, 0.2213], ["Si", 0.3333, 0.6667, 0.2213], ["Si", 0.3333, 0.1667, 0.2213], ["Si", 0.5, 0.5, 0.2213], ["Si", 0.6667, 0.8333, 0.2213], ["Si", 0.5, 1.0, 0.2213], ["Si", 0.6667, 0.3333, 0.2213], ["Si", 0.8333, 0.6667, 0.2213], ["Si", 0.8333, 0.1667, 0.2213], ["C", 0.1667, 0.6667, 0.2352], ["C", 0.3333, 0.0, 0.2352], ["C", 0.1667, 0.1667, 0.2352], ["C", 0.3333, 0.5, 0.2352], ["C", 0.5, 0.8333, 0.2352], ["C", 0.5, 0.3333, 0.2352], ["C", 0.6667, 0.6667, 0.2352], ["C", 0.8333, 0.0, 0.2352], ["C", 0.6667, 0.1667, 0.2352], ["C", 0.8333, 0.5, 0.2352], ["C", 0.0, 0.8333, 0.2352], ["C", 0.0, 0.3333, 0.2352], ["H", 0.1667, 0.6667, 0.2587], ["H", 0.3333, 0.0, 0.2587], ["H", 0.1667, 0.1667, 0.2587], ["H", 0.3333, 0.5, 0.2587], ["H", 0.5, 0.8333, 0.2587], ["H", 0.5, 0.3333, 0.2587], ["H", 0.6667, 0.6667, 0.2587], ["H", 0.8333, 0.0, 0.2587], ["H", 0.6667, 0.1667, 0.2587], ["H", 0.8333, 0.5, 0.2587], ["H", 0.0, 0.8333, 0.2587], ["H", 0.0, 0.3333, 0.2587], ["O", 0.4928, 0.823, 0.8633], ["Lu", 0.9937, 0.1873, 0.6642], ["O", 0.4357, 0.7814, 0.7504], ["P", 0.9994, 0.8399, 0.9505], ["O", 0.4951, 0.4877, 0.6389], ["O", 0.0907, 0.0165, 0.7676], ["O", 0.7252, 0.4209, 0.8704], ["Lu", 0.6444, 0.4492, 0.6704], ["O", 0.8374, 0.1736, 0.6377], ["O", 0.9134, 0.6497, 0.8441], ["O", 0.9966, 0.5042, 0.6377], ["O", 0.5494, 0.7984, 0.7997], ["O", 0.0425, 0.8572, 0.6848], ["O", 0.2591, 0.8208, 0.85], ["Lu", 0.329, 0.4853, 0.6675], ["O", 0.8905, 0.0792, 0.796], ["O", 0.6782, 0.8819, 0.6995], ["O", 0.0514, 0.485, 0.8559], ["P", 0.7532, 0.5466, 0.8475], ["O", 0.4258, 0.9468, 0.7861], ["O", 0.1379, 0.3098, 0.9655], ["O", 0.0096, 0.8384, 0.9188], ["O", 0.6991, 0.3367, 0.9658], ["Lu", 0.6669, 0.8122, 0.8392], ["O", 0.9975, 0.5908, 0.9025], ["O", 0.1897, 0.8671, 0.7449], ["Lu", 0.1055, 0.2945, 0.9215], ["O", 0.8634, 0.7014, 0.9642], ["O", 0.723, 0.0721, 0.8368], ["P", 0.6717, 0.004, 0.9498], ["O", 0.0735, 0.415, 0.6806], ["O", 0.1841, 0.2194, 0.7212], ["O", 0.9657, 0.3101, 0.7596], ["O", 0.678, 0.0129, 0.918], ["O", 0.6831, 0.6315, 0.6962], ["O", 0.178, 0.5131, 0.9045], ["O", 0.6934, 0.4531, 0.8187], ["P", 0.0214, 0.0773, 0.86], ["Lu", 0.5592, 0.6733, 0.7291], ["O", 0.3046, 0.899, 0.6883], ["O", 0.5366, 0.0049, 0.9643], ["O", 0.4195, 0.4228, 0.7443], ["O", 0.3442, 0.8589, 0.9022], ["Lu", 0.1994, 0.6988, 0.932], ["O", 0.7327, 0.3218, 0.7665], ["O", 0.9736, 0.5266, 0.7841], ["O", 0.9968, 0.2035, 0.8432], ["O", 0.1314, 0.8499, 0.7992], ["Lu", 0.5645, 0.3696, 0.7772], ["P", 0.796, 0.7514, 0.7728], ["O", 0.1035, 0.6572, 0.6817], ["P", 0.1549, 0.8219, 0.6746], ["P", 0.3963, 0.8843, 0.8705], ["O", 0.4889, 0.9899, 0.6369], ["Lu", 0.6407, 0.2362, 0.839], ["O", 0.8106, 0.1385, 0.9645], ["O", 0.4129, 0.6542, 0.6957], ["O", 0.6622, 0.8298, 0.6397], ["O", 0.2795, 0.6764, 0.7966], ["P", 0.3491, 0.2887, 0.7236], ["O", 0.5909, 0.0518, 0.6993], ["O", 0.1382, 0.8356, 0.9645], ["Lu", 0.7883, 0.4223, 0.9248], ["O", 0.323, 0.3416, 0.9212], ["O", 0.7063, 0.0445, 0.7458], ["O", 0.0033, 0.9755, 0.965], ["O", 0.6465, 0.3204, 0.6367], ["O", 0.8052, 0.7896, 0.8043], ["O", 0.4694, 0.2065, 0.81], ["O", 0.0588, 0.1317, 0.8911], ["O", 0.0026, 0.5205, 0.9613], ["O", 0.8124, 0.6501, 0.6398], ["Lu", 0.4159, 0.9807, 0.7372], ["O", 0.849, 0.4471, 0.6843], ["O", 0.8746, 0.1255, 0.7047], ["O", 0.4651, 0.0501, 0.8615], ["O", 0.667, 0.6011, 0.7655], ["O", 0.3393, 0.6588, 0.6385], ["P", 0.9956, 0.4965, 0.6718], ["O", 0.1729, 0.3232, 0.6368], ["P", 0.0339, 0.4808, 0.8885], ["P", 0.0935, 0.8762, 0.768], ["O", 0.8785, 0.9408, 0.8575], ["O", 0.1475, 0.0799, 0.8442], ["O", 0.4131, 0.3428, 0.692], ["O", 0.3301, 0.6822, 0.9639], ["O", 0.9855, 0.0042, 0.64], ["P", 0.4368, 0.3449, 0.9408], ["O", 0.8632, 0.2964, 0.8112], ["O", 0.9356, 0.7433, 0.7624], ["O", 0.3636, 0.2051, 0.9622], ["O", 0.6706, 0.867, 0.964], ["O", 0.7895, 0.8548, 0.7502], ["P", 0.7111, 0.0308, 0.7131], ["O", 0.4957, 0.478, 0.9631], ["O", 0.9178, 0.3316, 0.9017], ["O", 0.1679, 0.8345, 0.6402], ["Lu", 0.293, 0.0194, 0.8264], ["P", 0.8676, 0.1538, 0.8211], ["Lu", 0.0936, 0.6456, 0.822], ["O", 0.41, 0.1929, 0.7368], ["Lu", 0.9595, 0.1064, 0.7512], ["O", 0.6634, 0.6169, 0.8551], ["P", 0.4215, 0.7972, 0.7846], ["Lu", 0.819, 0.8072, 0.6701], ["O", 0.5606, 0.3582, 0.9228], ["P", 0.8867, 0.3699, 0.7766], ["Lu", 0.4902, 0.8473, 0.6679]]}, "definitions": "The barrier for holes is the channel's valence edge less the insulator's, and that for electrons is the insulator's conduction edge less the channel's. By our own rule, the glass's valence edge passes over one filled level for every 20 anions, which in oxides usually puts it 0.2 to 0.7 eV under the highest, and with nitrogen can put it further. Its conduction edge passes over up to as many empty levels that are spread over fewer than ten atoms.", "run_times": ["r²SCAN and HSE06 on the channel's crystal (8 atoms): 8 s on 16 vCPUs (Intel Xeon).", "melt, quench and vibrations of the glass with PET-MAD, 6 runs (108 atoms): 1,271 to 2,222 s each on 4 vCPUs (AMD EPYC, Intel Xeon).", "r²SCAN relaxation of the glass in the DFT code, 6 runs (108 atoms): 441 to 1,152 s each on 16 vCPUs (AMD EPYC, Intel Xeon).", "levels of the glass in the DFT code, once with HSE06 and twice with dielectric-dependent PBE0, 6 runs (108 atoms): 359 to 1,493 s each on 16 vCPUs (AMD EPYC, Intel Xeon).", "melt and quench of the insulator on the channel with PET-MAD, 10 runs (276 atoms): 870 to 1,468 s each on 16 vCPUs (AMD EPYC, Intel Xeon).", "r²SCAN relaxation of the stack in the DFT code, 10 runs (372 atoms): 247 to 633 s each on 16 vCPUs (AMD EPYC, Intel Xeon)."]}